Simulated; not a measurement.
{"property": "adsorption energy", "adsorbate": "EtSH", "adsorbate_name": "ethanethiol", "adsorbate_formula": "C2H6S", "surface": "bare W(110)", "series": ["Adsorption of H2S and the thiols, RSH, on bare W(110), changing the group R", "Adsorption of ethyl compounds, EtX, on bare W(110), changing the head group X", "Adsorption of EtSH on the close-packed faces of bare metals, changing the metal", "Adsorption of EtSH on the metals, nitrides and oxides that meet in selective deposition, changing the surface"], "definition": "The energy of the slab with one adsorbate, less those of the relaxed clean slab and the free adsorbate, so that a negative one means binding. It has no zero-point, thermal or spin–orbit term.", "method": "Plane-wave PAW DFT, with a dipole correction and Gaussian smearing of 0.2 eV, extrapolated to none. r²SCAN+rVV10 relaxed the slabs at a cutoff of 570 eV with a Γ-centred 3×3 mesh. rev-vdW-DF2 and vdW-DF2 each relaxed the lowest structure and its references again, with no search of its own (so a looser form may be lower in it) and with the slab scaled to its own lattice, at 510 eV (570 for vdW-DF2). The free adsorbate is in a box, at Γ with 0.01 eV of smearing, relaxed from a conformer that the learned potential OrbMol chose. The DFT code's cutoffs are the middle of a smooth edge, and its single points have its search for lower electronic states. The slab's runs have no spin.", "slab": "The slab was cut from the bulk crystal, with 4 atomic layers. The lowest 2 are held at the bulk's places. Its cell has 64 W, and one adsorbate on one side, which is 0.88 per nm².", "search": "The learned potential PET-MAD with D3 and another learned potential proposed poses from 240 starts and 72 further moves. DFT took a few steps in 13 trials, and went on to relax 7. The search was for the whole molecule, and didn't look for its reactions, whose products may lie much lower. Starts were put in contact, so a barrier may lie between the gas and a structure here.", "known_errors": "Against 16 measured energies of NH₃ and small organic molecules on Cu, Ag, Au and Pt, r²SCAN+rVV10 failed our check. It missed them by 0.22 eV on average (31% of their mean), always binding too strongly, and changes between like cases by 0.22 eV (42%). The other methods' errors in the energies were 11% in rev-vdW-DF2, 34% in vdW-DF2 and 55% in RPBE (4 cases). Against the RPA on its own structures, on Cu, Ru, Mo and TiN, r²SCAN+rVV10 bound molecules more strongly by 0.42 eV on average (44%, in 38 cases), and atoms and radicals by 0.45 eV (12%, in 17). rev-vdW-DF2 did so by 21% and 13%. In 70 random cases, two searches that were at least as thorough as this one differed by over 0.05 eV in five (by up to 1.2 eV, or about 50%), and in a sixth only one of them found a minimum with the molecule whole. So a lower structure is missed in a few per cent or more. In 25 cases, 1.3 to 2 times the area moved the energy by 0.02 eV on average (1%), and 0.19 at most. On ten metallic faces two more held layers moved CO's and O's energies by 0.06 eV on average (2%), and by 0.13 at most.", "adsorption_energy_eV": {"r²SCAN+rVV10": -2.02, "rev-vdW-DF2": -1.76, "vdW-DF2": -1.02}, "agreement": "The 3 functionals agree on the sign. They span 1.00 eV, or 50% of r²SCAN+rVV10's value.", "lower_product_from_another_start": {"about": "So in r²SCAN+rVV10 the whole adsorbate is at best metastable. The barrier to this wasn't calculated and may be high, and other products may lie lower.", "binding": "It is split into C2H5S (bonded to the surface's W) and H (bonded to the surface's W). Within the adsorbate 1 S–H bond opened.", "energy_from_the_same_zero_eV": {"r²SCAN+rVV10": -3.74, "rev-vdW-DF2": -3.32, "vdW-DF2": -2.42}}, "log10_of_the_desorption_rate_per_s": {"about": "Only an estimate, which takes the binding energy for the barrier. Its prefactor of 1e16 per second is assumed, and could be off by two or three powers of ten. Each 0.1 eV of error in the energy is about another, and r²SCAN+rVV10 mostly binds too strongly, so the true rate is probably higher, and may lie outside the range. A reaction may come first.", "150 °C": {"r²SCAN+rVV10": -8, "range_over_the_functionals": [-8, 4]}, "300 °C": {"r²SCAN+rVV10": -2, "range_over_the_functionals": [-2, 7]}}, "in_r²SCAN+rVV10": {"geometry": {"about": "A bond here is a distance within 0.4 Å of the sum of two covalent radii, or 0.3 Å with H.", "binding": "Its S is bonded to 2 W of the surface.", "bonds_to_the_surface": {"adsorbate S (which had bonds to 1 C and 1 H) to surface W": {"ang": [2.42, 2.43], "bond_index_ICOBI": [0.46, 0.46]}}, "height_of_its_lowest_S_over_the_outermost_W_ang": 2.03, "its_most_changed_bonds_free_and_adsorbed_ang": {"S–H": [[1.343, 1.364]], "S–C": [[1.822, 1.839]]}, "angles_free_and_adsorbed_deg": {"at its bonded S": [[96.6], [95.8]]}, "largest_move_in_the_slab_but_for_H_ang": {"W": 0.08}, "shortest_distance_to_its_periodic_images_ang": 7.7}, "parts_of_the_energy_eV": {"straining_the_slab": 0.11, "straining_the_adsorbate": 0.03, "joining_the_two_in_those_shapes": -2.16}, "rVV10's_term_within_the_whole_eV": -0.4, "bader_charges_e": {"net_on_the_adsorbate's_atoms": -0.2, "at_its_closest_bonds_before_and_after": {"adsorbate S (which had bonds to 1 C and 1 H)": [0.0, -0.27], "surface W": [-0.06, 0.14]}}, "dipole_of_the_free_adsorbate_debye": 1.72, "work_function_clean_and_covered_eV": [4.99, 3.98], "d_band_centre_of_the_clean_site_from_the_fermi_level_eV": {"W": 0.0}, "other_relaxed_structures": [{"binding": "Its S is bonded to 2 W of the surface.", "closest_bonds": ["adsorbate S (which had bonds to 1 C and 1 H) to surface W, 2.42 Å", "adsorbate S (which had bonds to 1 C and 1 H) to surface W, 2.43 Å"], "energy_from_the_same_zero_eV": -1.96}], "structure": {"about": "In Å, from the slab's nearest atom, with z along the outward normal.", "cell_ang": [[10.951, 0.0, 0.0], [-3.65, 10.325, 0.0], [0.0, 0.0, 28.0]], "adsorbate": ["C 2.78 -1.43 3.97", "C 1.44 -1.37 3.26", "S 1.40 -0.06 1.98", "H 2.76 -2.22 4.71", "H 3.58 -1.64 3.26", "H 3.00 -0.49 4.47", "H 1.23 -2.29 2.70", "H 0.60 -1.16 3.92", "H 1.40 0.99 2.85"], "nearest_atoms_of_the_slab": ["W 0.00 0.00 0.00", "W 2.81 -0.04 0.00", "W 0.95 -2.63 -0.09", "W 1.87 2.59 -0.09", "W 3.69 -2.62 -0.06", "W -0.87 2.58 -0.06", "W 1.87 -5.19 -0.06", "W -1.80 -2.60 -0.07", "W 5.51 -0.03 -0.06", "W 1.86 -1.31 -2.22"]}}, "as_the_other_functionals_relaxed_it": {"rev-vdW-DF2": {"lattice_longer_by_percent": 0.3, "bond_from_its_S_to_W_ang": 2.44}, "vdW-DF2": {"lattice_longer_by_percent": 2.7, "bond_from_its_S_to_W_ang": 2.53}}, "orbital_levels_from_the_vacuum_eV": {"about": "An empty level within 1.2 eV of the vacuum is left out.", "r²SCAN+rVV10": {"free_adsorbate": {"highest_filled": -5.78}}}, "runs_below": "They are those on the slab with its adsorbate, and any that ran out of memory. The references' had like inputs, and are left out with their warnings. The first steps were stopped after six on purpose, which the DFT code can call a failure.", "run_times": ["relaxations with a learned potential, and not DFT, 2 runs (73 atoms): 2 to 35 s each on one shared H100.", "anneals by molecular dynamics, and relaxations with a learned potential, and not DFT (73 atoms): 43 s on one shared H100.", "search for poses with the learned potential PET-MAD-S 1.6.0 and D3 (73 atoms): 554 s on 16 vCPUs (Intel Xeon).", "r²SCAN+rVV10 first steps from several poses in the DFT code, 4 runs (73 atoms): 1,036 to 2,108 s each on 8 vCPUs (AMD EPYC, Intel Xeon).", "r²SCAN+rVV10 relaxation, 7 runs (73 atoms): 138 to 1,110 s each on 8 vCPUs (AMD EPYC).", "run in the DFT code that needed more memory, 2 runs: 329 to 353 s each on 8 vCPUs (AMD EPYC).", "r²SCAN+rVV10 single point (73 atoms): 284 s on 16 vCPUs (AMD EPYC).", "r²SCAN+rVV10 single point, 2 runs (73 atoms): 276 to 299 s each on 8 vCPUs (AMD EPYC).", "rev-vdW-DF2 relaxation, 2 runs (73 atoms): 341 to 377 s each on 8 vCPUs (AMD EPYC).", "rev-vdW-DF2 single point, 2 runs (73 atoms): 89 to 135 s each on 8 vCPUs (AMD EPYC, Intel Xeon).", "vdW-DF2 relaxation, 2 runs (73 atoms): 330 to 989 s each on 8 vCPUs (AMD EPYC).", "vdW-DF2 single point, 2 runs (73 atoms): 53 to 62 s each on 16 vCPUs (AMD EPYC)."]}